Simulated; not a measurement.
{"formula": "YCo4Al", "space_group": "F-43m", "property": "Bader charges", "method": {"name": "r²SCAN, with Bader's analysis of the density", "program": "our DFT code", "known_error": "In our tests on over 100 crystals, our DFT code's and VASP's mean charges of an element differed by 0.01 e in the median, and by about 0.3 e at most, in perchlorates, where our DFT code's match a calculation with all the electrons."}, "notes": ["A Bader charge is not an oxidation state: in a salt it's usually smaller, and in an alloy it also counts how the atoms share the space.", "Our own script averages the atoms' charges, and gives any maximum of the density on a bond between two like atoms of a non-metal or metalloid to those atoms.", "Electrons between the atoms, as in an electride, count as an atom's unless the density has a maximum there.", "The remaining notes are on the crystal's structure and ground state.", "r²SCAN puts the magnetic metals Cr, Fe and Co too low in energy beside many of their compounds, so one that has been made can seem unstable, most of all where that element is among its competing phases.", "r²SCAN can give a metal moments that are too large, or that the real one lacks, and can choose the wrong order."], "caution": "The crystal's structure or ground state is in some doubt; see the notes after the results.", "values": {"mean_charges_e": {"Y": 1.51, "Co": -0.55, "Al": 0.7}, "mean_basin_volumes_Å3": {"Y": 13.4, "Co": 14.3, "Al": 12.8}}, "structure": {"cell": {"a": 6.942}, "sites": [["Y", "4a", 0, 0, 0], ["Co", "16e", 0.6247, 0.6247, 0.6247], ["Al", "4c", 0.25, 0.25, 0.25]], "relaxed_in": "r²SCAN", "starting_structure": "a calculated one from the Alexandria database"}, "ground_state": {"method": "r²SCAN", "program": "our DFT code", "energy_above_hull_meV_per_atom": 122, "magnetic_order": "ferromagnetic"}, "notes_on_the_results": {"notes": ["The remaining notes are on the crystal's structure and ground state.", "Another structure of this formula, one from the Materials Project in space group P-6m2, lies 45 meV per atom below the crystal."]}, "run_times": {"this_property": ["Our DFT code, r²SCAN single point with Bader charges (6 atoms, 1,024 k-points, spin-polarised): 69 s on 4 vCPUs (Intel Xeon)."]}}